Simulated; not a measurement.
{"formula": "HoAlTeO6", "space_group": "P-31c", "property": "effective masses", "method": {"name": "r²SCAN without spin–orbit coupling or phonons, as the bare bands' conductivity masses, averaged over each edge's carriers at 300 K", "program": "Our DFT code and BoltzTraP2 26.3.1"}, "notes": ["A carrier's mass is the harmonic mean over directions.", "The distance to the next band is the least at one k-point, among the states within 0.1 eV of the edge.", "Real 4f levels, which are left out, can lie within the gap, and then take the place of a band edge.", "Coordinates of k are in the reciprocal axes of the conventional cell.", "The remaining notes are on the crystal's structure and ground state.", "Ho is calculated as trivalent, with its 4f electrons held in the core, so their moment and levels are left out. Its PAW file is pslibrary's, regenerated with an added f projector that was set by agreement with VASP.", "The gap in r²SCAN is usually too narrow, but the 4f levels that are left out, above all Pr's and Tb's, can really lie inside a wide gap, and make the real one narrower still.", "The ground state's values with spin–orbit coupling are our DFT code's without it, plus the changes that VASP finds in r²SCAN, since our DFT code can't add it with our PAW files that hold 4f electrons in the core."], "caution": "Some of these results are doubtful; see the notes after them.", "structure": {"cell": {"a": 5.01, "c": 9.716}, "sites": [["Ho", "2b", 0, 0, 0], ["Al", "2c", "1/3", "2/3", 0.25], ["Te", "2d", "2/3", "1/3", 0.25], ["O", "12i", 0.002, 0.3653, 0.1414]], "relaxed_in": "r²SCAN", "starting_structure": "a calculated one from the Alexandria database"}, "values": {"electron_mass_mₑ": 0.58, "electron_masses_by_direction_mₑ": {"in the ab plane": 0.53, "along c": 0.72}, "electron_density_of_states_mass_mₑ": 0.56, "effective_density_of_conduction_states_at_300_K_per_cm3": 1.1e+19, "conduction_bottom_at": "Γ", "distance_to_the_next_conduction_band_eV": 0.59, "hole_mass_mₑ": 3.8, "hole_masses_by_direction_mₑ": {"in the ab plane": 5.1, "along c": 2.5}, "hole_density_of_states_mass_mₑ": 13, "effective_density_of_valence_states_at_300_K_per_cm3": 1.2e+21, "valence_top_at": "near k = (0.21, 0.17, 0.07)", "distance_to_the_next_valence_band_eV": 0.0}, "ground_state": {"method": "r²SCAN", "program": "our DFT code", "energy_above_hull_meV_per_atom": 0, "magnetic_order_without_4f_moments": "none"}, "notes_on_the_results": {"on_the_method": {"known_error": "We have no test on bands as narrow as its holes', whose masses depend strongly on the functional, and whose real carriers often hop as small polarons."}}, "run_times": {"this_property": ["Our DFT code, r²SCAN single point with band energies, 2 runs (18 atoms, 48 k-points): 9 s (bands at 1 k-point) and 15 s (bands at 40 k-points) on 4 vCPUs (Intel Xeon).", "Our DFT code, r²SCAN single point with band energies, 4 runs (18 atoms, 48 k-points): from 8 s (bands at 243 k-points) to 13 s (bands at 320 k-points) on 16 vCPUs, summing to 42 s.", "BoltzTraP2, band interpolation and Boltzmann transport (18 atoms, 8 bands, 379 irreducible k-points): 10 s on 4 vCPUs (AMD EPYC).", "Together these used 13 vCPU-minutes."]}}